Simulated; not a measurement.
{"formula": "Ta2RhAu", "space_group": "I4/mmm", "property": "relaxed structure and formation energy", "method": {"name": "r²SCAN", "program": "our DFT code", "known_error": "On alloys and other crystals with few anions or none in our tests, it missed measured formation enthalpies by 0.05 eV per atom and volumes by 1.5% on average. Its competing phases and elements may have used any of our builds. Put on one zero, their energies agreed within 0.13 meV per atom in nine of ten, but about one magnetic run in fifty ended in another state."}, "notes": ["A learned potential took the relaxation's first steps, and DFT finished it. No distortion of lower symmetry was looked for, except any that an order of spins or orbitals brings, so the crystal may be unstable against one.", "The values with spin–orbit coupling rest on a further run, with no atom moved. All the others leave it out. In our tests on six compounds, our DFT code and VASP differed by 0.01 eV per atom on average in the coupling's effect on the formation energy.", "The hull is built from a list of measured and predicted phases of these elements, in the same method. Most of those were relaxed by a learned potential and then loosely by DFT, which in a few left the potential's cell as it was.", "In our tests the cohesive energies of 22 transition metals missed by 0.4 eV per atom on average, and a compound carries its elements' errors in proportion.", "The states at the Fermi level are averaged over about 0.1 eV.", "The formation energy is relative to bcc Ta, fcc Rh and fcc Au.", "Our list of phases has no other structure of this formula, so none was compared."], "values": {"formation_energy_eV_per_atom": -0.281, "energy_above_hull_meV_per_atom": 66, "cohesive_energy_eV_per_atom": 6.47, "band_gap_eV": 0.0, "states_at_fermi_level_per_eV_per_atom": 0.6, "unenhanced_sommerfeld_coefficient_mJ_per_K2_per_mol_of_atoms": 1.41, "density_g_per_cm3": 16.88, "volume_Å3_per_atom": 16.27, "magnetic_order": "none", "formation_energy_with_spin_orbit_eV_per_atom": -0.308, "band_gap_with_spin_orbit_eV": 0.0, "states_at_fermi_level_with_spin_orbit_per_eV_per_atom": 0.59, "dimensions_of_bonding": 3, "is_polar": false, "nearest_neighbours_Å": {"Rh–Au": 2.81, "Ta–Ta": 2.81}, "neighbours": {"Ta": "4 Ta at 2.81 Å, 4 Rh at 2.86 Å and 4 Au at 2.86 Å [cuboctahedron]", "Rh": "4 Au at 2.81 Å and 8 Ta at 2.86 Å [cuboctahedron]", "Au": "4 Rh at 2.81 Å and 8 Ta at 2.86 Å [cuboctahedron]"}, "shortest_distances_of_other_pairs_Å": {"Rh–Rh": 3.97, "Au–Au": 3.97}, "lowest_mixture_of_other_formulas": [{"formula": "TaRhAu", "space_group": "I4mm", "share_of_atoms": 0.536, "formation_energy_eV_per_atom": -0.395, "structure_is_from": "Alexandria"}, {"formula": "Ta3Rh", "space_group": "Pm-3n", "share_of_atoms": 0.286, "formation_energy_eV_per_atom": -0.364, "structure_is_by_analogy": true}, {"formula": "Ta3Au2", "space_group": "I4/mmm", "share_of_atoms": 0.179, "formation_energy_eV_per_atom": -0.172, "structure_is_by_analogy": true}], "energy_above_that_mixture_meV_per_atom": 66}, "structure": {"cell": {"a": 3.974, "c": 8.243}, "sites": [["Ta", "4d", 0, 0.5, 0.25], ["Rh", "2a", 0, 0, 0], ["Au", "2b", 0, 0, 0.5]], "relaxed_in": "r²SCAN", "before_relaxation": {"source": "a calculated one from the Alexandria database", "space_group": "I4/mmm", "cell": {"a": 4.012, "c": 8.284}, "sites": [["Ta", "4d", 0, 0.5, 0.25], ["Rh", "2a", 0, 0, 0], ["Au", "2b", 0, 0, 0.5]]}}, "notes_on_the_results": {"notes": ["No lower state came from starting with parallel or opposed spins."]}, "run_times": {"relaxation_and_ground_state": ["The learned potential PET-MAD, first guess at the structure, which DFT may not use (4 atoms): 15 s on 4 vCPUs (AMD EPYC).", "Our DFT code, r²SCAN single point, 7 runs: from 6 s (4 atoms, 600 k-points, light settings) to 28 s (8 atoms, 300 k-points, spin-polarised, light settings) on 4 vCPUs (Intel Xeon), summing to 86 s.", "Our DFT code, r²SCAN single point (8 atoms, 300 k-points, spin-polarised, light settings): 5 s on 16 vCPUs (AMD EPYC).", "Our DFT code, r²SCAN relaxation (4 atoms, 600 k-points, 5 steps): 10 s on 4 vCPUs (Intel Xeon).", "Our DFT code, r²SCAN relaxation (4 atoms, 3,200 k-points, 5 steps): 7 s on 16 vCPUs (AMD EPYC).", "Our DFT code, r²SCAN single point with band energies (4 atoms, 800 k-points, bands at 278 k-points): 16 s on 4 vCPUs (Intel Xeon).", "Our DFT code, r²SCAN single point with density of states (4 atoms, 2,025 k-points): 17 s on 4 vCPUs (Intel Xeon).", "Our DFT code, r²SCAN+SOC single point with density of states (4 atoms, 2,025 k-points): 6 s on 16 vCPUs (AMD EPYC).", "Together these used 14 vCPU-minutes."]}}